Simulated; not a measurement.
{"formula": "ScMnCoGe2", "space_group": "I-4m2", "property": "magnetocrystalline anisotropy and orbital moments", "method": {"name": "r²SCAN with spin–orbit coupling, in the projected form, by second variation, summed by tetrahedra", "program": "dft", "known_error": "On 20 ferromagnetic metals in our tests, given their measured structures and orders, it had the measured easy direction for 16 and the anisotropy constant within a factor of two for 10, but another order can reverse its sign. r²SCAN has no unique form for spins that can tilt. On 60 random magnets with small cells, in the DFT code but with smearing, older PAW data and coarser k-meshes, the spin–orbit part in its multicollinear form, which we trust less, differed from the projected form's by a median of 21%, and had the other sign for 6. In the projected form, second variation came within 10% of self-consistent runs for 56 of the 58 of those that had both."}, "notes": ["The anisotropy is for 0 K, and includes the dipolar energy. We haven't tested the orbital moments against measurements.", "The remaining notes are on the crystal's structure and ground state.", "r²SCAN puts the magnetic metals Cr, Fe and Co too low in energy beside many of their compounds, so one that has been made can seem unstable, most of all where that element is among its competing phases.", "r²SCAN can give a metal moments that are too large, or that the real one lacks, and can choose the wrong order."], "structure": {"cell": {"a": 3.815, "c": 10.616}, "sites": [["Sc", "2a", 0, 0, 0], ["Mn", "2c", 0, 0.5, 0.25], ["Co", "2d", 0, 0.5, 0.75], ["Ge", "4e", 0, 0, 0.3868]], "relaxed_in": "r²SCAN", "starting_structure": "a calculated one from the Alexandria database"}, "values": {"anisotropy_constant_MJ_per_m3": -0.68, "anisotropy_energy_meV_per_magnetic_atom": -0.16, "easy_plane_at_right_angles_to": "c", "direction_is_clear_of_the_k_point_error": true, "field_that_turns_it_out_of_the_plane_T": 2.8, "spin_magnetisation_T": 0.6, "orbital_moments_μB": {"spins along c": {"Sc": -0.003, "Mn": 0.018, "Co": 0.043}, "spins along a": {"Sc": -0.008, "Mn": 0.019, "Co": 0.053}}}, "ground_state": {"method": "r²SCAN", "program": "dft", "energy_above_hull_meV_per_atom": 55, "magnetic_order": "ferromagnetic"}, "notes_on_the_results": {"notes": ["Spin–orbit coupling is added to the collinear state by second variation. In r²SCAN the spin moments within atomic spheres are Sc −0.07, Mn 3.16, Co 1.08, Ge −0.06 μB. The magnetic atoms are taken to be those of Mn and Co.", "The spins lie in the plane at right angles to c. Along c they cost 0.163 meV per magnetic atom more, so K = −0.68 MJ/m³, to within about 0.03 from the k-points and how they are summed.", "In meV per magnetic atom, the energy along a less that along c is made of −0.119 from spin–orbit coupling in second variation with smearing, −0.007 from removing the smearing and −0.037 from the dipolar fields between the atoms (without a sample's shape). Half the change in each element's spin–orbit energy is Sc −0.002, Mn +0.078, Co −0.183, Ge −0.009. That splits what two elements cause together equally between them, and would add up to the first part if second order were exact.", "Orbital moments are means over a site's atoms, projected on orthogonalised (Löwdin) atomic orbitals, in second variation, and positive where parallel to the atom's spin.", "As a magnet it has no easy axis, and so no magnetic hardness.", "The dipolar part is summed over the spin density of the run without spin–orbit coupling. It leaves out each atom's field on itself, taking an atom to be all the points that lie nearest to it. With touching spheres as the atoms, it would be −0.036 meV per magnetic atom, in place of −0.037.", "In its projected form, r²SCAN sees the spin density only along the direction that is being tested, so a tilt of the spins away from that direction has no exchange field.", "The finest k-mesh has 4,096 points. The directions' energies are summed on it by tetrahedra, which have no smearing but converge more slowly with the k-mesh. The density, the spin and orbital moments and the elements' shares have a Gaussian smearing of 0.1 eV. The PAW data and the cutoff, of 561 eV, are the defaults of the DFT code."]}, "run_times": {"this_property": ["r²SCAN single point (5 atoms, 512 k-points, spin-polarised): 15 s on 4 vCPUs (Intel Xeon).", "NumPy and SciPy, dipolar sum over the spin density: 2 s on 4 vCPUs (Intel Xeon).", "r²SCAN single point with force-theorem magnetic anisotropy, continued from the converged state, 2 runs (5 atoms, 512 k-points, spin-polarised): 42 s and 2.0 min (4,096-point k-mesh for the non-self-consistent bands) on 4 vCPUs (Intel Xeon).", "Together these used 12 vCPU-minutes."]}}